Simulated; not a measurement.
{"formula": "Hf3Zr5N2", "space_group": "Ibam", "property": "plasma frequency and Fermi velocity", "method": {"name": "r²SCAN", "program": "The DFT code and BoltzTraP2 26.3.1", "known_error": "In our tests on 28 metals, its plasma frequencies missed the measured ones by 13% in the median and were mostly too high, most of all in the magnets Fe and FeSn, at 1.7 and 2.6 times the measured."}, "notes": ["BoltzTraP2 interpolated the bands from 5503 irreducible k-points. The sums over the Fermi surface are at 300 K, without spin–orbit coupling. The plasma frequency is Drude's, unscreened. All electrons are taken to have one mean free path λ, which isn't calculated. Correlations that make electrons heavier are left out."], "structure": {"cell": {"a": 8.707, "b": 13.241, "c": 6.514}, "sites": [["Hf", "4a", 0, 0, 0.25], ["Hf", "8j", 0.2442, 0.3754, 0], ["Zr", "4b", 0.5, 0, 0.25], ["Zr", "8g", 0, 0.2407, 0.25], ["Zr", "8j", 0.2437, 0.6243, 0], ["N", "8j", 0.0032, 0.882, 0]], "relaxed_in": "r²SCAN", "starting_structure": "a calculated one from the Alexandria database"}, "values": {"plasma_frequency_eV": 3.19, "rms_fermi_velocity_1e5_m_per_s": 2.97, "resistivity_times_mean_free_path_1e-16_ohm_m2": 15.2, "lowest_plasma_frequency_eV": 2.3, "highest_plasma_frequency_eV": 4.07, "resistivity_times_mean_free_path_along_best_axis_1e-16_ohm_m2": 9.75, "resistivity_times_mean_free_path_along_worst_axis_1e-16_ohm_m2": 28.1}, "ground_state": {"method": "r²SCAN", "program": "dft", "energy_above_hull_meV_per_atom": 110, "magnetic_order": "none"}, "notes_on_the_results": {"notes": ["The plasma frequency is 4.07 eV along c, 2.96 along a and 2.30 along b, with a root mean square of 3.19. On their own k-mesh, these sums have 0.83 states per eV and atom at the Fermi level.", "The resistivity times λ is 9.75 × 10⁻¹⁶ Ω m² along c, 17.0 along a and 28.1 along b, with a harmonic mean of 15.2."]}, "run_times": {"this_property": ["r²SCAN single point with band energies, 16 runs (20 atoms, 135 k-points): from 25 s (bands at 102 k-points) to 2.4 min (bands at 897 k-points) on 16 vCPUs (AMD EPYC), summing to 25 min.", "BoltzTraP2, band interpolation and Boltzmann transport, 5 runs (20 atoms, 13 bands): from 4 s (48 irreducible k-points) to 23 s (1,794 irreducible k-points) on 4 vCPUs (AMD EPYC), summing to 42 s.", "BoltzTraP2, band interpolation and Boltzmann transport (20 atoms, 13 bands, 5,503 irreducible k-points): 2.6 min on 32 vCPUs (AMD EPYC).", "Together these used 8.2 vCPU-hours."]}}